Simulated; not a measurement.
{"material": "ScSe on GaP(001)", "family": "metallic compounds on III–V and II–VI semiconductors", "design": {"semiconductor": "GaP", "face": "(001)", "contact": "ScSe"}, "name": "ScSe on GaP(001)", "semiconductor": "GaP", "semiconductor_face": "(001)", "contact": "ScSe", "contact_structure": "relaxed from COD 1537916", "contact_space_group": "Fm-3m", "spin": "none, so any magnetic order is left out", "terminating_element": null, "segregated_element": null, "method": "Periodic cells of alternating semiconductor and contact, each with two interfaces and its own orientation of the contact, which takes the strain. The learned potential PET-MAD chose each cell's endings and arrangement. Our DFT code then relaxed all but the semiconductor's middle in r²SCAN (PAW, 480 eV). A barrier joins r²SCAN's Fermi level to the bulk's HSE06 band edges through the electrostatic potential in that middle, with spin–orbit coupling in the valence edge. It and the interface energy are means of the cell's two interfaces. The interface energy is against the bulk semiconductor and the strained contact, whose strain energy is the learned potential's, at the chemical potentials given, which are in the middle of any range that is left free, and against the pure element for any added atoms. That with no reservoir has each cell at the potentials that favour it least, of those that the two crystals allow. A relaxation has settled once its forces are under 0.12 eV/Å and the next step promises under 0.03 eV, or once they are under 0.35 eV/Å and two steps have gained under 0.03 eV.", "check_against_measurements": {"summary": "This method failed its comparison with measurements on such contacts. Against 47 published barriers of cleanly laid contacts on III–V crystals, nearly all pure metals and two on an antimony-covered face, it was 0.30 eV off (root mean square), and 0.19 eV too low on average. The difference between two contacts on one crystal was 0.22 eV off, which is worse than the 0.17 eV of predicting none, though the difference between two semiconductors under one metal did beat that. These compounds, the ordered alloys and interface energies are unchecked. So these values are this method's, and aren't known to be a real contact's.", "properties": {}}, "notes": ["every interface is clean and at 0 K; the search lets the outer 3 to 4 Å of each crystal mix, which for a reactive metal can take up most or all of the contact, as that may be only 11 Å thick", "the search is short and can miss the lowest arrangement, and the barriers have no image lowering or band bending", "the k-mesh is shifted to leave out the zone's centre, so states at a band's very edge aren't sampled; a negative barrier means that the Fermi level lies in the band, and its size is rough", "VASP supplied the band edges' small steps from the k-mesh to the true extrema, and the spin–orbit shift"], "caution": "Some of these results are doubtful; see the notes after them.", "electron_barrier_eV": 0.92, "hole_barrier_eV": 1.31, "hse06_band_gap_eV": 2.23, "interface_energy_J_per_m2": 0.12, "interface_energy_with_no_reservoir_J_per_m2": 0.56, "values_are": "means over the cells", "cells_without_a_result": 0, "barrier_standard_error_eV": 0.37, "barrier_standard_error_is": "from the difference between a cell's two interfaces", "chemical_potentials_against_the_elements_eV": {"Ga": -0.53, "P": -0.53, "Sc": -1.82, "Se": -1.82}, "cells": [{"contact_face": "(100)", "contact_strains_percent": [-0.2, -0.2], "area_angstrom2": 59.4, "formula": "Ga32P36Sc25Se24", "electron_barrier_eV": 1.06, "hole_barrier_eV": 1.17, "interface_energy_J_per_m2": -0.04, "rough_electron_barriers_at_the_semiconductors_upper_and_lower_faces_from_the_field_in_its_middle_eV": [1.78, 0.35], "k_mesh": [4, 4, 1], "largest_force_eV_per_angstrom": 0.041, "relaxation_settled": true, "thickest_mixed_layer_angstrom": 0.0, "contact_atoms": 49, "contact_atoms_over_3.6_angstrom_from_the_semiconductors": 36, "structure_from_the_learned_potential": {"lattice_angstrom": [[7.707, 0.0, 0.0], [0.0, 7.707, 0.0], [-0.034, -1.892, 41.297]], "species": ["Sc", "Se", "Se", "Se", "Se", "Sc", "Sc", "Sc", "Se", "Se", "Se", "Se", "Sc", "Sc", "Sc", "Sc", "Sc", "P", "P", "P", "P", "Ga", "Ga", "Ga", "Ga", "P", "P", "P", "P", "Ga", "Ga", "Ga", "Ga", "P", "P", "P", "P", "Ga", "Ga", "Ga", "Ga", "P", "P", "P", "P", "Ga", "Ga", "Ga", "Ga", "P", "P", "P", "P", "Ga", "Ga", "Ga", "Ga", "P", "P", "P", "P", "Ga", "Ga", "Ga", "Ga", "P", "P", "P", "P", "Ga", "Ga", "Ga", "Ga", "P", "P", "P", "P", "Ga", "Ga", "Ga", "Ga", "P", "P", "P", "P", "Sc", "Sc", "Sc", "Sc", "Se", "Se", "Se", "Se", "Sc", "Sc", "Sc", "Sc", "Se", "Se", "Se", "Se", "Sc", "Sc", "Sc", "Sc", "Se", "Se", "Se", "Se", "Sc", "Sc", "Sc", "Sc", "Se", "Se", "Se", "Se"], "cartesian_positions_angstrom": [[5.779, 7.71, -16.09], [-0.004, 5.757, -16.021], [3.851, 5.757, -16.021], [-0.004, 1.899, -16.012], [3.851, 1.899, -16.012], [5.779, 3.803, -16.076], [1.926, 7.707, -16.059], [1.924, 3.807, -15.96], [5.777, 7.626, -13.409], [5.78, 3.816, -13.389], [1.926, 3.869, -13.314], [1.924, 7.67, -13.346], [0.04, 5.7, -13.23], [3.808, 5.7, -13.229], [5.781, 0.061, -10.876], [5.78, 3.8, -10.85], [1.927, 0.055, -10.784], [7.649, 5.796, -10.441], [3.909, 5.795, -10.441], [7.626, 1.928, -10.305], [3.933, 1.931, -10.307], [1.927, 5.681, -8.92], [1.928, 2.063, -8.874], [5.782, 5.807, -8.783], [5.779, 1.867, -8.696], [1.928, 0.005, -7.602], [5.782, 3.856, -7.471], [1.926, 3.883, -7.48], [5.781, 7.67, -7.396], [3.846, 3.864, -6.088], [3.797, -0.008, -6.107], [0.008, 3.864, -6.087], [0.059, -0.008, -6.107], [3.854, 5.781, -4.769], [3.854, 1.927, -4.769], [0.0, 5.781, -4.769], [0.0, 1.927, -4.769], [5.781, 1.927, -3.406], [5.781, 5.781, -3.406], [1.927, 1.927, -3.406], [1.927, 5.781, -3.406], [5.781, 3.854, -2.044], [5.781, 0.0, -2.044], [1.927, 3.854, -2.044], [1.927, 0.0, -2.044], [0.0, 0.0, -0.681], [0.0, 3.854, -0.681], [3.854, 0.0, -0.681], [3.854, 3.854, -0.681], [0.0, 1.927, 0.681], [0.0, 5.781, 0.681], [3.854, 1.927, 0.681], [3.854, 5.781, 0.681], [1.927, 5.781, 2.044], [1.927, 1.927, 2.044], [5.781, 5.781, 2.044], [5.781, 1.927, 2.044], [1.927, 0.0, 3.406], [1.927, 3.854, 3.406], [5.781, 0.0, 3.406], [5.781, 3.854, 3.406], [3.854, 3.854, 4.769], [3.854, 0.0, 4.769], [7.708, 3.854, 4.769], [7.708, 0.0, 4.769], [3.852, 5.78, 6.12], [3.852, 1.926, 6.12], [7.706, 5.78, 6.12], [7.706, 1.926, 6.12], [1.926, 5.781, 7.5], [5.78, 1.928, 7.5], [1.926, 1.928, 7.5], [5.78, 5.781, 7.5], [1.925, 3.854, 8.849], [1.925, 7.708, 8.849], [5.779, 3.854, 8.849], [5.779, 7.707, 8.849], [3.854, 3.853, 10.23], [3.854, 7.706, 10.23], [-0.0, 7.706, 10.23], [-0.0, 3.852, 10.23], [7.701, 1.926, 11.6], [3.848, 1.925, 11.6], [7.7, 5.779, 11.6], [3.847, 5.779, 11.6], [1.921, 1.924, 13.363], [5.774, 1.924, 13.364], [5.774, 5.779, 13.364], [1.92, 5.779, 13.364], [7.677, 3.847, 14.378], [3.821, 3.847, 14.378], [7.677, 7.702, 14.379], [3.821, 7.702, 14.379], [7.667, 3.849, 17.079], [7.667, 7.703, 17.081], [3.814, 3.85, 17.079], [3.814, 7.703, 17.081], [1.886, 5.776, 17.063], [5.739, 5.776, 17.058], [5.739, 1.922, 17.06], [1.886, 1.922, 17.073], [5.746, 1.923, 19.81], [5.746, 5.782, 19.808], [1.893, 1.923, 19.829], [1.893, 5.783, 19.815], [3.816, 3.852, 19.803], [3.816, 7.707, 19.804], [7.671, 3.852, 19.803], [7.671, 7.707, 19.804], [3.821, 7.709, 22.537], [3.822, 3.86, 22.518], [7.671, 7.71, 22.537], [7.671, 3.86, 22.518], [1.89, 1.935, 22.569], [1.89, 5.782, 22.535], [5.743, 1.934, 22.527], [5.743, 5.782, 22.523]]}, "structure_relaxed_in_r2scan": {"lattice_angstrom": [[7.707, 0.0, 0.0], [0.0, 7.707, 0.0], [-0.031, -1.898, 41.358]], "species": ["Sc", "Se", "Se", "Se", "Se", "Sc", "Sc", "Sc", "Se", "Se", "Se", "Se", "Sc", "Sc", "Sc", "Sc", "Sc", "P", "P", "P", "P", "Ga", "Ga", "Ga", "Ga", "P", "P", "P", "P", "Ga", "Ga", "Ga", "Ga", "P", "P", "P", "P", "Ga", "Ga", "Ga", "Ga", "P", "P", "P", "P", "Ga", "Ga", "Ga", "Ga", "P", "P", "P", "P", "Ga", "Ga", "Ga", "Ga", "P", "P", "P", "P", "Ga", "Ga", "Ga", "Ga", "P", "P", "P", "P", "Ga", "Ga", "Ga", "Ga", "P", "P", "P", "P", "Ga", "Ga", "Ga", "Ga", "P", "P", "P", "P", "Sc", "Sc", "Sc", "Sc", "Se", "Se", "Se", "Se", "Sc", "Sc", "Sc", "Sc", "Se", "Se", "Se", "Se", "Sc", "Sc", "Sc", "Sc", "Se", "Se", "Se", "Se", "Sc", "Sc", "Sc", "Sc", "Se", "Se", "Se", "Se"], "cartesian_positions_angstrom": [[5.779, 7.703, -16.102], [0.006, 5.742, -16.118], [3.844, 5.742, -16.118], [0.0, 1.894, -16.168], [3.85, 1.894, -16.168], [5.779, 3.815, -16.045], [1.925, 7.676, -16.01], [1.925, 3.788, -15.909], [5.779, 7.649, -13.492], [5.779, 3.807, -13.453], [1.926, 3.839, -13.34], [1.926, 7.689, -13.414], [0.034, 5.711, -13.23], [3.817, 5.711, -13.23], [5.78, 0.05, -10.967], [5.78, 3.882, -10.926], [1.926, -0.072, -10.867], [7.636, 5.806, -10.54], [3.925, 5.806, -10.54], [7.612, 1.916, -10.309], [3.949, 1.916, -10.309], [1.927, 5.726, -8.937], [1.927, 2.053, -8.919], [5.781, 5.78, -8.821], [5.78, 1.856, -8.717], [1.927, 0.033, -7.578], [5.781, 3.845, -7.476], [1.927, 3.894, -7.51], [5.781, 7.644, -7.414], [3.846, 3.86, -6.115], [3.801, -0.005, -6.129], [0.008, 3.86, -6.115], [0.052, -0.005, -6.129], [3.854, 5.781, -4.769], [3.854, 1.927, -4.769], [0.0, 5.781, -4.769], [0.0, 1.927, -4.769], [5.781, 1.927, -3.406], [5.781, 5.781, -3.406], [1.927, 1.927, -3.406], [1.927, 5.781, -3.406], [5.781, 3.854, -2.044], [5.781, 0.0, -2.044], [1.927, 3.854, -2.044], [1.927, 0.0, -2.044], [0.0, 0.0, -0.681], [0.0, 3.854, -0.681], [3.854, 0.0, -0.681], [3.854, 3.854, -0.681], [0.0, 1.927, 0.681], [0.0, 5.781, 0.681], [3.854, 1.927, 0.681], [3.854, 5.781, 0.681], [1.927, 5.781, 2.044], [1.927, 1.927, 2.044], [5.781, 5.781, 2.044], [5.781, 1.927, 2.044], [1.927, 0.0, 3.406], [1.927, 3.854, 3.406], [5.781, 0.0, 3.406], [5.781, 3.854, 3.406], [3.854, 3.854, 4.769], [3.854, 0.0, 4.769], [7.708, 3.854, 4.769], [7.708, 0.0, 4.769], [3.852, 5.78, 6.126], [3.852, 1.927, 6.126], [7.706, 5.78, 6.126], [7.706, 1.927, 6.126], [1.925, 5.779, 7.506], [5.779, 1.925, 7.506], [1.925, 1.925, 7.506], [5.779, 5.779, 7.506], [1.924, 3.852, 8.858], [1.924, 7.706, 8.859], [5.778, 3.852, 8.858], [5.778, 7.706, 8.858], [3.85, 3.85, 10.24], [3.85, 7.704, 10.241], [-0.004, 7.704, 10.241], [-0.004, 3.85, 10.24], [7.699, 1.923, 11.602], [3.845, 1.923, 11.602], [7.699, 5.776, 11.602], [3.845, 5.776, 11.602], [1.917, 1.922, 13.379], [5.77, 1.921, 13.378], [5.77, 5.777, 13.379], [1.917, 5.778, 13.378], [7.689, 3.85, 14.368], [3.835, 3.85, 14.368], [7.689, 7.703, 14.366], [3.835, 7.703, 14.366], [7.68, 3.848, 17.067], [7.679, 7.705, 17.072], [3.823, 3.848, 17.068], [3.824, 7.705, 17.072], [1.898, 5.776, 17.072], [5.752, 5.774, 17.057], [5.752, 1.923, 17.072], [1.898, 1.925, 17.053], [5.75, 1.913, 19.813], [5.75, 5.786, 19.805], [1.896, 1.923, 19.803], [1.896, 5.784, 19.812], [3.823, 3.85, 19.792], [3.819, 7.706, 19.778], [7.676, 3.85, 19.792], [7.68, 7.706, 19.778], [3.833, 7.699, 22.466], [3.819, 3.856, 22.489], [7.663, 7.699, 22.466], [7.677, 3.856, 22.489], [1.894, 1.925, 22.566], [1.894, 5.775, 22.548], [5.748, 1.932, 22.539], [5.748, 5.768, 22.526]]}}, {"contact_face": "(100)", "contact_strains_percent": [-0.2, -0.2], "area_angstrom2": 74.3, "formula": "Ga40P46Sc29Se29", "electron_barrier_eV": 0.78, "hole_barrier_eV": 1.46, "interface_energy_J_per_m2": 0.29, "rough_electron_barriers_at_the_semiconductors_upper_and_lower_faces_from_the_field_in_its_middle_eV": [0.56, 1.0], "k_mesh": [4, 4, 1], "largest_force_eV_per_angstrom": 0.068, "relaxation_settled": true, "thickest_mixed_layer_angstrom": 0.3, "contact_atoms": 58, "contact_atoms_over_3.6_angstrom_from_the_semiconductors": 41, "structure_from_the_learned_potential": {"lattice_angstrom": [[3.854, 7.707, 0.0], [-7.707, 3.854, 0.0], [1.98, -4.387, 41.323]], "species": ["Sc", "Se", "Se", "Sc", "Se", "Sc", "Se", "Se", "Sc", "Sc", "Se", "Se", "Se", "Se", "Se", "Sc", "Sc", "Sc", "Sc", "Sc", "P", "P", "P", "P", "P", "Ga", "Ga", "Ga", "Ga", "Ga", "P", "P", "P", "P", "P", "Ga", "Ga", "Ga", "Ga", "Ga", "P", "P", "P", "P", "P", "Ga", "Ga", "Ga", "Ga", "Ga", "P", "P", "P", "P", "P", "Ga", "Ga", "Ga", "Ga", "Ga", "P", "P", "P", "P", "P", "Ga", "Ga", "Ga", "Ga", "Ga", "P", "P", "P", "P", "P", "Ga", "Ga", "Ga", "Ga", "Ga", "P", "P", "P", "P", "P", "Ga", "Ga", "Ga", "Ga", "Ga", "P", "P", "P", "P", "P", "Ga", "Ga", "Ga", "Ga", "Ga", "P", "P", "P", "P", "P", "Sc", "Sc", "P", "Sc", "Sc", "Se", "Sc", "Se", "Se", "Se", "Sc", "Sc", "Sc", "Se", "Se", "Se", "Sc", "Se", "Se", "Sc", "Sc", "Sc", "Sc", "Sc", "Se", "Se", "Se", "Se", "Se", "Sc", "Sc", "Sc", "Sc", "Sc", "Se", "Se", "Se", "Se", "Se"], "cartesian_positions_angstrom": [[-2.037, 9.684, -15.947], [-4.739, 10.068, -15.796], [-2.428, 6.979, -15.8], [0.258, 6.582, -15.861], [-5.503, 4.67, -15.809], [-0.48, 1.2, -15.879], [-3.193, 1.573, -15.82], [-0.113, 3.89, -15.74], [-5.11, 7.36, -15.856], [-2.819, 4.288, -15.847], [-2.024, 9.694, -13.263], [0.266, 6.57, -13.123], [-0.514, 1.208, -13.145], [-5.138, 7.469, -13.117], [-2.788, 4.172, -13.105], [-4.711, 10.159, -12.92], [-3.197, 1.476, -12.985], [-0.099, 3.873, -12.428], [-2.958, 7.643, -11.619], [-4.896, 3.846, -11.424], [-3.864, 9.743, -10.409], [0.029, 9.511, -10.385], [-3.86, 5.792, -10.15], [0.008, 2.736, -10.076], [-0.006, 4.954, -10.067], [1.986, 5.696, -8.9], [-1.969, 2.013, -8.893], [-1.945, 5.624, -8.78], [-5.765, 5.946, -8.77], [-1.923, 9.613, -8.946], [1.93, 7.706, -7.621], [-5.822, 3.872, -7.569], [-1.883, 7.678, -7.558], [-5.709, 7.77, -7.363], [-2.0, 3.796, -7.368], [0.04, 7.716, -6.166], [-3.938, 3.854, -6.097], [-3.768, 7.708, -6.094], [-0.034, -0.008, -6.167], [-0.002, 3.856, -6.097], [-3.854, 1.927, -4.769], [-3.854, 5.781, -4.769], [-3.854, 9.634, -4.769], [0.0, 1.927, -4.769], [0.0, 5.781, -4.769], [1.927, 5.781, -3.406], [-1.927, 1.927, -3.406], [-1.927, 5.781, -3.406], [-1.927, 9.634, -3.406], [-5.781, 5.781, -3.406], [1.927, 7.708, -2.044], [-1.927, 3.854, -2.044], [-1.927, 7.708, -2.044], [-5.781, 3.854, -2.044], [1.927, 3.854, -2.044], [-3.854, 7.708, -0.681], [0.0, 0.0, -0.681], [0.0, 3.854, -0.681], [0.0, 7.708, -0.681], [-3.854, 3.854, -0.681], [-3.854, 9.634, 0.681], [0.0, 1.927, 0.681], [0.0, 5.781, 0.681], [0.0, 9.634, 0.681], [-3.854, 5.781, 0.681], [-1.927, 5.781, 2.044], [-1.927, 9.634, 2.044], [-5.781, 5.781, 2.044], [1.927, 5.781, 2.044], [-1.927, 1.927, 2.044], [-1.927, 7.708, 3.406], [-5.781, 3.854, 3.406], [1.927, 3.854, 3.406], [1.927, 7.708, 3.406], [-1.927, 3.854, 3.406], [0.0, 3.854, 4.769], [0.0, 7.708, 4.769], [-3.854, 3.854, 4.769], [-3.854, 7.708, 4.769], [-3.854, 11.561, 4.769], [-0.01, 5.78, 6.146], [0.002, 9.627, 6.138], [-3.848, 5.787, 6.134], [-3.854, 9.631, 6.146], [-0.005, 1.926, 6.145], [-5.772, 5.809, 7.465], [-1.918, 9.61, 7.479], [1.918, 5.776, 7.481], [-1.933, 1.919, 7.491], [-1.935, 5.798, 7.496], [-5.729, 3.866, 8.8], [1.953, 7.691, 8.865], [-1.942, 3.859, 8.871], [-5.762, 7.713, 8.879], [-1.995, 7.705, 8.902], [-0.035, 7.746, 10.135], [-3.734, 11.502, 10.145], [0.024, 3.778, 10.161], [-3.889, 3.806, 10.21], [-3.909, 7.786, 10.325], [0.004, 1.843, 11.605], [0.022, 9.59, 11.666], [-3.924, 9.735, 11.672], [-0.068, 5.778, 11.713], [-3.901, 5.772, 11.723], [1.915, 7.696, 12.387], [-1.888, 3.537, 12.436], [-1.987, 6.216, 12.81], [-1.971, 9.032, 13.302], [-5.983, 5.984, 13.584], [-5.03, 8.366, 14.531], [0.151, 5.345, 14.545], [-5.676, 3.596, 14.577], [0.381, 7.972, 14.604], [-0.691, 2.815, 14.666], [-5.022, 8.667, 17.246], [-5.8, 3.371, 17.276], [0.337, 8.028, 17.308], [-0.022, 5.304, 17.274], [3.036, 7.581, 17.283], [-2.342, 8.401, 17.279], [-0.488, 2.606, 17.363], [-3.15, 2.973, 17.36], [-5.514, 6.038, 17.362], [3.023, 7.6, 20.044], [-3.148, 2.975, 20.057], [-5.448, 6.056, 20.065], [-0.07, 5.284, 20.026], [-2.372, 8.351, 20.021], [-0.452, 2.588, 20.059], [-2.761, 5.667, 20.004], [-5.07, 8.752, 20.002], [0.325, 7.975, 20.034], [-5.848, 3.352, 20.047], [-0.448, 2.584, 22.785], [-2.748, 5.679, 22.746], [-5.064, 8.75, 22.743], [0.328, 7.984, 22.773], [-5.839, 3.366, 22.806], [-0.056, 5.285, 22.716], [-2.372, 8.374, 22.746], [3.024, 7.591, 22.77], [-3.147, 2.979, 22.774], [-5.454, 6.055, 22.771]]}, "structure_relaxed_in_r2scan": {"lattice_angstrom": [[3.854, 7.707, 0.0], [-7.707, 3.854, 0.0], [1.955, -4.391, 41.345]], "species": ["Sc", "Se", "Se", "Sc", "Se", "Sc", "Se", "Se", "Sc", "Sc", "Se", "Se", "Se", "Se", "Se", "Sc", "Sc", "Sc", "Sc", "Sc", "P", "P", "P", "P", "P", "Ga", "Ga", "Ga", "Ga", "Ga", "P", "P", "P", "P", "P", "Ga", "Ga", "Ga", "Ga", "Ga", "P", "P", "P", "P", "P", "Ga", "Ga", "Ga", "Ga", "Ga", "P", "P", "P", "P", "P", "Ga", "Ga", "Ga", "Ga", "Ga", "P", "P", "P", "P", "P", "Ga", "Ga", "Ga", "Ga", "Ga", "P", "P", "P", "P", "P", "Ga", "Ga", "Ga", "Ga", "Ga", "P", "P", "P", "P", "P", "Ga", "Ga", "Ga", "Ga", "Ga", "P", "P", "P", "P", "P", "Ga", "Ga", "Ga", "Ga", "Ga", "P", "P", "P", "P", "P", "Sc", "Sc", "P", "Sc", "Sc", "Se", "Sc", "Se", "Se", "Se", "Sc", "Sc", "Sc", "Se", "Se", "Se", "Sc", "Se", "Se", "Sc", "Sc", "Sc", "Sc", "Sc", "Se", "Se", "Se", "Se", "Se", "Sc", "Sc", "Sc", "Sc", "Sc", "Se", "Se", "Se", "Se", "Se"], "cartesian_positions_angstrom": [[-2.027, 9.68, -15.894], [-4.726, 10.055, -15.784], [-2.406, 6.971, -15.796], [0.286, 6.583, -15.83], [-5.486, 4.66, -15.819], [-0.472, 1.172, -15.829], [-3.17, 1.571, -15.82], [-0.098, 3.881, -15.777], [-5.084, 7.352, -15.837], [-2.804, 4.281, -15.816], [-1.998, 9.683, -13.226], [0.287, 6.556, -13.114], [-0.481, 1.21, -13.126], [-5.152, 7.421, -13.113], [-2.731, 4.198, -13.107], [-4.672, 10.14, -12.987], [-3.19, 1.471, -13.001], [-0.077, 3.876, -12.443], [-2.986, 7.609, -11.659], [-4.835, 3.922, -11.522], [-3.879, 9.717, -10.404], [0.017, 9.545, -10.387], [-3.858, 5.796, -10.1], [0.002, 2.752, -10.06], [-0.013, 4.957, -10.053], [1.994, 5.694, -8.914], [-1.991, 2.016, -8.909], [-1.939, 5.641, -8.765], [-5.777, 5.925, -8.764], [-1.936, 9.622, -8.993], [1.925, 7.707, -7.617], [-5.828, 3.858, -7.565], [-1.887, 7.698, -7.558], [-5.722, 7.768, -7.367], [-1.995, 3.796, -7.367], [0.032, 7.716, -6.175], [-3.944, 3.854, -6.112], [-3.772, 7.707, -6.11], [-0.034, -0.008, -6.176], [-0.004, 3.854, -6.102], [-3.854, 1.927, -4.769], [-3.854, 5.781, -4.769], [-3.854, 9.634, -4.769], [0.0, 1.927, -4.769], [0.0, 5.781, -4.769], [1.927, 5.781, -3.406], [-1.927, 1.927, -3.406], [-1.927, 5.781, -3.406], [-1.927, 9.634, -3.406], [-5.781, 5.781, -3.406], [1.927, 7.708, -2.044], [-1.927, 3.854, -2.044], [-1.927, 7.708, -2.044], [-5.781, 3.854, -2.044], [1.927, 3.854, -2.044], [-3.854, 7.708, -0.681], [0.0, 0.0, -0.681], [0.0, 3.854, -0.681], [0.0, 7.708, -0.681], [-3.854, 3.854, -0.681], [-3.854, 9.634, 0.681], [0.0, 1.927, 0.681], [0.0, 5.781, 0.681], [0.0, 9.634, 0.681], [-3.854, 5.781, 0.681], [-1.927, 5.781, 2.044], [-1.927, 9.634, 2.044], [-5.781, 5.781, 2.044], [1.927, 5.781, 2.044], [-1.927, 1.927, 2.044], [-1.927, 7.708, 3.406], [-5.781, 3.854, 3.406], [1.927, 3.854, 3.406], [1.927, 7.708, 3.406], [-1.927, 3.854, 3.406], [0.0, 3.854, 4.769], [0.0, 7.708, 4.769], [-3.854, 3.854, 4.769], [-3.854, 7.708, 4.769], [-3.854, 11.561, 4.769], [-0.015, 5.784, 6.14], [0.011, 9.629, 6.135], [-3.845, 5.789, 6.127], [-3.848, 9.634, 6.137], [-0.01, 1.93, 6.14], [-5.773, 5.812, 7.465], [-1.911, 9.607, 7.491], [1.921, 5.8, 7.48], [-1.932, 1.932, 7.522], [-1.94, 5.799, 7.517], [-5.727, 3.87, 8.783], [1.944, 7.699, 8.868], [-1.945, 3.872, 8.891], [-5.766, 7.732, 8.842], [-1.99, 7.709, 8.912], [-0.042, 7.708, 10.189], [-3.738, 11.506, 10.14], [0.042, 3.817, 10.175], [-3.913, 3.84, 10.246], [-3.932, 7.802, 10.331], [0.042, 1.866, 11.539], [0.013, 9.606, 11.653], [-3.91, 9.754, 11.656], [0.0, 5.721, 11.77], [-3.958, 5.799, 11.69], [1.858, 7.711, 12.422], [-1.833, 3.489, 12.478], [-1.994, 6.145, 12.766], [-1.974, 9.002, 13.323], [-6.001, 5.993, 13.547], [-4.978, 8.329, 14.523], [0.208, 5.273, 14.534], [-5.683, 3.591, 14.534], [0.364, 7.95, 14.609], [-0.715, 2.726, 14.703], [-5.005, 8.663, 17.228], [-5.787, 3.385, 17.21], [0.317, 7.972, 17.276], [-0.028, 5.293, 17.254], [3.037, 7.57, 17.273], [-2.342, 8.411, 17.257], [-0.502, 2.644, 17.319], [-3.162, 2.947, 17.371], [-5.523, 6.039, 17.373], [3.007, 7.581, 19.992], [-3.155, 2.98, 20.036], [-5.441, 6.035, 20.046], [-0.067, 5.27, 19.934], [-2.381, 8.326, 19.963], [-0.451, 2.568, 20.059], [-2.76, 5.657, 20.042], [-5.076, 8.738, 20.005], [0.322, 7.972, 20.032], [-5.859, 3.334, 20.017], [-0.47, 2.575, 22.81], [-2.764, 5.658, 22.824], [-5.07, 8.716, 22.776], [0.312, 7.986, 22.787], [-5.828, 3.359, 22.786], [-0.063, 5.277, 22.715], [-2.378, 8.365, 22.751], [3.018, 7.575, 22.774], [-3.15, 2.966, 22.78], [-5.471, 6.039, 22.777]]}}], "notes_on_the_results": {"notes": ["in cells 1 and 2 the two interfaces together are rich in the semiconductor's anions, as the search could choose among a face's endings and add atoms; a real contact with fewer to draw on could have another barrier", "a negative interface energy may mean that the two crystals gain by reacting, or may come from where a free chemical potential was put in its range. The barrier is that of the arrangements found, and another search could give a different one", "the search could add or remove atoms at the chemical potentials given, as if from a reservoir, and the interface energy includes what that gained; had the two crystals been their only source, with pure elements left over, the same cells would give 0.56 J/m², or less if those elements reacted in turn"]}, "run_times": ["structure search with the learned potential PET-MAD, 2 runs (117 to 144 atoms): 531 to 725 s each on 16 vCPUs (AMD EPYC).", "r²SCAN relaxation in our DFT code, 2 runs (117 to 144 atoms): 167 to 317 s each on 16 vCPUs (Intel Xeon).", "r²SCAN single point in our DFT code (117 atoms): 781 s on 16 vCPUs (AMD EPYC).", "r²SCAN single point in our DFT code (144 atoms): 284 s on 16 vCPUs (AMD EPYC)."]}